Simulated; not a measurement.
{"formula": "Ni3O4", "space_group": "Cmmm", "property": "electronic permittivity and Born charges", "method": {"name": "HSE06 perturbation theory, with the ions held, on the structure from r²SCAN+U (U = 2.4 eV on Ni), in its magnetic order", "program": "dft", "known_error": "In our tests of HSE06 on 15 magnetic insulators, beside four in which it gave no value or didn't finish, the electronic permittivity was typically 6% from the measured one, and no crystal's mean error was much over 10%, except in two compounds of Eu, whose values were 20 and 51% too high."}, "notes": ["The indices and the reflectance, at normal incidence, hold well below the gap and above the vibrations, and the polarisability is by Clausius and Mossotti's relation. A single permittivity is a mean over directions, and the single index and the reflectance follow from the mean electronic permittivity. The principal indices are listed lowest first, and the birefringence is their spread.", "Tensors have x along a and y in the plane of a and b, and a Born tensor is that of the atom at its site's listed position, with a row for each direction of the field. An element's sites are numbered in the structure's order.", "The structure's stability wasn't tested in HSE06.", "The remaining notes are on the crystal's structure and ground state.", "In our tests on oxides of divalent Mn or Ni, the gap in r²SCAN with a U was mostly too narrow, by up to 1.8 eV.", "r²SCAN+U can choose the wrong magnetic order, or give one to a crystal that really has none."], "caution": "Some of these results are doubtful; see the notes after them.", "values": {"electronic_permittivity": 6.0, "refractive_index": 2.45, "principal_refractive_indices": [2.14, 2.377, 2.789], "birefringence": 0.648, "reflectance_below_the_gap": 0.177, "electronic_polarisability_Å3_per_formula_unit": 10.4, "electronic_permittivity_tensor": [[4.58, 0, 0], [0, 5.65, 0], [0, 0, 7.78]], "born_charges_e": [{"site": "Ni1", "mean": 2.81, "tensor": [[0.91, 0, 0], [0, 2.34, 0], [0, 0, 5.17]]}, {"site": "Ni2", "mean": 2.14, "tensor": [[2.24, 1.02, 0], [1.32, 2.08, 0], [0, 0, 2.11]]}, {"site": "O1", "mean": -1.75, "tensor": [[-0.97, 0, 0], [0, -1.3, 0], [0, 0, -2.98]]}, {"site": "O2", "mean": -1.8, "tensor": [[-1.73, 0, 0], [0, -1.95, 0], [0, 0, -1.71]]}]}, "structure": {"cell": {"a": 5.942, "b": 8.202, "c": 2.847}, "sites": [["Ni", "2a", 0, 0, 0], ["Ni", "4f", 0.25, 0.25, 0.5], ["O", "4h", 0.2067, 0, 0.5], ["O", "4i", 0, 0.227, 0]], "relaxed_in": "r²SCAN+U (U = 2.4 eV on Ni)", "starting_structure": "a calculated one from the Materials Project"}, "ground_state": {"method": "r²SCAN+U", "program": "dft", "energy_above_hull_meV_per_atom": 10, "magnetic_order": "antiferromagnetic"}, "notes_on_the_results": {"notes": ["Where the gap without exact exchange is narrow or closed, as it is here, HSE06's electronic permittivity can be far off."]}, "run_times": {"this_property": ["HSE06 single point (14 atoms, 4×4×4 k-mesh, spin-polarised): 2.4 min on 16 vCPUs (AMD EPYC).", "HSE06 DFPT permittivity and Born charges with their ground state (14 atoms, 4×4×4 k-mesh, spin-polarised): 67 min on 16 vCPUs (Intel Xeon).", "Together these used 18 vCPU-hours."]}}